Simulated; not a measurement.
{"formula": "Ba7SrTi8O24", "space_group": "I4mm", "property": "surface energy and band edges", "of": {"face": "(1 0 1)", "terminations": ["Ti2O4, with Ba2O2 at 0.88 Å, Ti2O4 at 1.78 Å and BaSrO2 at 2.65 Å beneath it as cut", "Ba2O2, with Ti2O4 at 0.88 Å and 2 Ba at 1.74 Å beneath it as cut"]}, "method": {"name": "r²SCAN on a slab", "program": "dft"}, "notes": ["The cut breaks 27.8 Ba–O (2.77 to 2.95 Å) and 8.3 Ti–O (2.00 to 2.29 Å) bonds per nm², for the two new faces together.", "The slab's two sides differ, so its energy and stress are their means, and any pair of numbers is in the order of the terminations.", "The slab is bare and stoichiometric. A learned potential (PET-OMat) chose its cut.", "The remaining notes are on the crystal's structure and ground state.", "The gap in r²SCAN is typically 20 to 30% too narrow, by our tests."], "caution": "Some of these results are doubtful; see the notes after them.", "structure": {"cell": {"a": 7.928, "c": 16.353}, "sites": [["Ba", "2a", 0, 0, 0], ["Ba", "2a", 0, 0, 0.2486], ["Ba", "2a", 0, 0, 0.4981], ["Ba", "4b", 0, 0.5, 0.2488], ["Ba", "4b", 0, 0.5, 0.499], ["Sr", "2a", 0, 0, 0.7528], ["Ti", "8c", 0.2482, 0.2482, 0.6292], ["Ti", "8c", 0.2489, 0.2489, 0.8774], ["O", "8c", 0.2455, 0.2455, 0.7406], ["O", "8c", 0.2494, 0.2494, 0.9894], ["O", "8d", 0.2466, 0, 0.8671], ["O", "8d", 0.2481, 0, 0.6189], ["O", "8d", 0.251, 0, 0.1201], ["O", "8d", 0.2511, 0, 0.3679]], "relaxed_in": "r²SCAN", "starting_structure": "an ordered model of a disordered alloy, made by putting other elements into a structure from the Materials Project or the Crystallography Open Database and relaxing it with the learned potential PET-OMat", "slab": {"atoms": 120, "thickness_A": 21.4, "surface_cell": {"a": 7.93, "b": 9.91, "gamma": 113.6}}}, "values": {"mean_surface_energy_J_per_m2": null, "ionisation_energy_eV": null, "electron_affinity_eV": null}, "ground_state": {"method": "r²SCAN", "program": "dft", "energy_above_hull_meV_per_atom": 4, "magnetic_order": "none"}, "notes_on_the_results": {"notes": ["As cut, the slab has an electric field inside, from a polar cut or from charge that passes between its sides, and it wasn't relaxed. Another termination of this face needn't have one. Such a field tilts a slab's levels, and makes its energy depend on its thickness. So its figures are unreliable, and none is given as a value."], "on_the_method": {"known_error": "None applies, since it gives no value."}}, "run_times": {"this_property": ["The learned potential PET-OMat, first guess at the structure, which DFT may not use (40 atoms): 13 s on 4 vCPUs (AMD EPYC).", "The learned potential PET-OMat, screening and relaxations of candidate slabs, 7 runs: from 84 s (at most 128 atoms, 1 face) to 10 min (at most 200 atoms, 6 faces) on 16 vCPUs, summing to 26 min.", "r²SCAN single point, 29 runs: from 27 s (40 atoms, 42 k-points) to 6.4 min (120 atoms, 49 k-points, cell with vacuum) on 16 vCPUs (AMD EPYC), summing to 80 min.", "r²SCAN single point, 4 runs (cell with vacuum): from 11 min (240 atoms, 24 k-points) to 13 min (200 atoms, 28 k-points) on 32 vCPUs (AMD EPYC), summing to 48 min.", "r²SCAN single point, 4 runs (40 atoms): from 38 s (3×3×3 k-mesh) to 72 s (36 k-points) on 4 vCPUs, summing to 3.9 min.", "r²SCAN relaxation in a fixed cell, 6 runs (cell with vacuum): from 72 s (80 atoms, 4 k-points, 9 steps) to 4.0 min (200 atoms, 3 k-points, 9 steps) on 16 vCPUs (AMD EPYC), summing to 14 min.", "r²SCAN single point with band energies, 3 runs (bands at 14 k-points, cell with vacuum): from 3.0 min (120 atoms, 9 k-points) to 9.0 min (200 atoms, 6 k-points) on 16 vCPUs (AMD EPYC), summing to 20 min.", "r²SCAN single point with band energies (40 atoms, 16 k-points, bands at 1 k-point): 14 s on 4 vCPUs (AMD EPYC).", "HSE06 single point with band energies (40 atoms, 16 k-points, bands at 3 k-points): 88 s on 16 vCPUs (AMD EPYC).", "HSE06 single point, 3 runs (cell with vacuum): from 31 min to 63 min (both of those: 120 atoms, 2 k-points) on 32 vCPUs, summing to 2.1 h.", "Together these used 132 vCPU-hours.", "These runs were for 10 cuts of its faces together."]}}